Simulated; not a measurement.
{"formula": "C13H15NO4", "space_group": "P-1", "property": "electric field gradients and quadrupole couplings", "method": {"name": "r²SCAN+rVV10", "program": "dft", "known_error": "In our tests on 74 crystals, 83 quadrupole couplings of various elements lay typically 10% from the measured ones, and within 25% four times in five, though small ones can be far off."}, "notes": ["The gradients are for atoms at rest. Vzz is the tensor's principal value of largest size. A coupling is the size of eQVzz/h, for the isotope's tabulated quadrupole moment Q (Stone, IAEA, INDC(NDS)-0833, 2021). A site's number counts its element's sites in the structure's order.", "Our tests had no ²H, and no ¹⁴N in a molecule. Where water or a CH₃, NH₃ or NH₄ group turns, a measured coupling is an average, and can be far smaller.", "The remaining notes are on the crystal's structure and ground state.", "In a crystal of molecules, the gap in r²SCAN+rVV10 was typically 35 to 45% narrower than by G₀W₀ in our tests."], "caution": "Some of these results are doubtful; see the notes after them.", "structure": {"cell": {"a": 6.672, "b": 8.468, "c": 10.423, "alpha": 86.27, "beta": 86.38, "gamma": 83.72}, "sites": [["C", "2i", 0.0075, 0.3681, 0.35], ["C", "2i", 0.0227, 0.7523, 0.5552], ["C", "2i", 0.0624, 0.8459, 0.183], ["C", "2i", 0.1035, 0.6181, 0.7593], ["C", "2i", 0.162, 0.8588, 0.5699], ["C", "2i", 0.1966, 0.7362, 0.1005], ["C", "2i", 0.2443, 0.724, 0.7745], ["C", "2i", 0.272, 0.8468, 0.6806], ["C", "2i", 0.3072, 0.2146, 0.0279], ["C", "2i", 0.3654, 0.7137, 0.8912], ["C", "2i", 0.4079, 0.9648, 0.7044], ["C", "2i", 0.433, 0.2234, 0.1417], ["C", "2i", 0.4829, 0.3517, 0.6108], ["H", "2i", 0.0204, 0.0595, 0.8742], ["H", "2i", -0.0423, 0.7784, 0.2424], ["H", "2i", 0.0652, 0.2357, 0.5296], ["H", "2i", 0.1155, 0.4523, 0.3612], ["H", "2i", 0.0798, 0.5247, 0.8332], ["H", "2i", 0.1579, 0.899, 0.2459], ["H", "2i", 0.1887, 0.9512, 0.4962], ["H", "2i", 0.1653, 0.168, 0.0601], ["H", "2i", 0.2732, 0.3343, 0.9838], ["H", "2i", 0.3254, 0.4004, 0.626], ["H", "2i", 0.3517, 0.3011, 0.212], ["H", "2i", 0.3914, 0.5916, 0.9316], ["H", "2i", 0.3866, 0.1382, 0.9566], ["H", "2i", 0.4191, 0.5711, 0.3496], ["H", "2i", 0.5206, 0.3403, 0.508], ["O", "2i", 0.2513, 0.5979, 0.1299], ["O", "2i", 0.2501, 0.8099, 0.9868], ["O", "2i", 0.461, 0.0635, 0.2018], ["O", "2i", 0.4798, 0.7976, 0.3198], ["N", "2i", 0.3883, 0.1005, 0.6405]], "relaxed_in": "r²SCAN+rVV10", "starting_structure": "a measured one from the Crystallography Open Database"}, "values": {"sites": {"C1": {"Vzz_1e21_V_per_m2": 3.08, "asymmetry": 0.12}, "C2": {"Vzz_1e21_V_per_m2": 3.24, "asymmetry": 0.02}, "C3": {"Vzz_1e21_V_per_m2": 1.22, "asymmetry": 0.09}, "C4": {"Vzz_1e21_V_per_m2": 2.92, "asymmetry": 0.15}, "C5": {"Vzz_1e21_V_per_m2": 3.1, "asymmetry": 0.19}, "C6": {"Vzz_1e21_V_per_m2": -3.95, "asymmetry": 0.91}, "C7": {"Vzz_1e21_V_per_m2": 2.33, "asymmetry": 0.41}, "C8": {"Vzz_1e21_V_per_m2": 2.24, "asymmetry": 0.7}, "C9": {"Vzz_1e21_V_per_m2": 0.91, "asymmetry": 0.46}, "C10": {"Vzz_1e21_V_per_m2": 4.61, "asymmetry": 0.23}, "C11": {"Vzz_1e21_V_per_m2": -2.71, "asymmetry": 0.36}, "C12": {"Vzz_1e21_V_per_m2": 4.63, "asymmetry": 0.2}, "C13": {"Vzz_1e21_V_per_m2": 4.25, "asymmetry": 0.01}, "H1": {"Vzz_1e21_V_per_m2": 2.8, "asymmetry": 0.04, "isotope": "2H", "quadrupole_coupling_size_MHz": 0.193, "highest_NQR_line_MHz": 0.147}, "H2": {"Vzz_1e21_V_per_m2": 2.83, "asymmetry": 0.03, "isotope": "2H", "quadrupole_coupling_size_MHz": 0.196, "highest_NQR_line_MHz": 0.148}, "H3": {"Vzz_1e21_V_per_m2": 2.81, "asymmetry": 0.07, "isotope": "2H", "quadrupole_coupling_size_MHz": 0.195, "highest_NQR_line_MHz": 0.149}, "H4": {"Vzz_1e21_V_per_m2": 2.89, "asymmetry": 0.04, "isotope": "2H", "quadrupole_coupling_size_MHz": 0.199, "highest_NQR_line_MHz": 0.152}, "H5": {"Vzz_1e21_V_per_m2": 2.87, "asymmetry": 0.06, "isotope": "2H", "quadrupole_coupling_size_MHz": 0.198, "highest_NQR_line_MHz": 0.152}, "H6": {"Vzz_1e21_V_per_m2": 2.73, "asymmetry": 0.02, "isotope": "2H", "quadrupole_coupling_size_MHz": 0.189, "highest_NQR_line_MHz": 0.143}, "H7": {"Vzz_1e21_V_per_m2": 2.87, "asymmetry": 0.05, "isotope": "2H", "quadrupole_coupling_size_MHz": 0.198, "highest_NQR_line_MHz": 0.151}, "H8": {"Vzz_1e21_V_per_m2": 2.82, "asymmetry": 0.04, "isotope": "2H", "quadrupole_coupling_size_MHz": 0.195, "highest_NQR_line_MHz": 0.148}, "H9": {"Vzz_1e21_V_per_m2": 2.84, "asymmetry": 0.04, "isotope": "2H", "quadrupole_coupling_size_MHz": 0.196, "highest_NQR_line_MHz": 0.149}, "H10": {"Vzz_1e21_V_per_m2": 2.72, "asymmetry": 0.09, "isotope": "2H", "quadrupole_coupling_size_MHz": 0.188, "highest_NQR_line_MHz": 0.145}, "H11": {"Vzz_1e21_V_per_m2": 2.6, "asymmetry": 0.04, "isotope": "2H", "quadrupole_coupling_size_MHz": 0.18, "highest_NQR_line_MHz": 0.137}, "H12": {"Vzz_1e21_V_per_m2": 2.63, "asymmetry": 0.02, "isotope": "2H", "quadrupole_coupling_size_MHz": 0.182, "highest_NQR_line_MHz": 0.137}, "H13": {"Vzz_1e21_V_per_m2": 2.74, "asymmetry": 0.04, "isotope": "2H", "quadrupole_coupling_size_MHz": 0.189, "highest_NQR_line_MHz": 0.144}, "H14": {"Vzz_1e21_V_per_m2": 2.78, "asymmetry": 0.08, "isotope": "2H", "quadrupole_coupling_size_MHz": 0.192, "highest_NQR_line_MHz": 0.148}, "H15": {"Vzz_1e21_V_per_m2": 2.71, "asymmetry": 0.09, "isotope": "2H", "quadrupole_coupling_size_MHz": 0.187, "highest_NQR_line_MHz": 0.145}, "O1": {"Vzz_1e21_V_per_m2": -14.3, "asymmetry": 0.05, "isotope": "17O", "quadrupole_coupling_size_MHz": 8.86, "highest_NQR_line_MHz": 2.66}, "O2": {"Vzz_1e21_V_per_m2": 15.6, "asymmetry": 0.39, "isotope": "17O", "quadrupole_coupling_size_MHz": 9.69, "highest_NQR_line_MHz": 2.83}, "O3": {"Vzz_1e21_V_per_m2": 16.7, "asymmetry": 0.61, "isotope": "17O", "quadrupole_coupling_size_MHz": 10.3, "highest_NQR_line_MHz": 2.92}, "O4": {"Vzz_1e21_V_per_m2": 20.6, "asymmetry": 0.95, "isotope": "17O", "quadrupole_coupling_size_MHz": 12.7, "highest_NQR_line_MHz": 3.4}, "N": {"Vzz_1e21_V_per_m2": 10.3, "asymmetry": 0.78, "Vzz_axis": "at 55° to its shortest bond (to C)", "isotope": "14N", "quadrupole_coupling_size_MHz": 5.11, "highest_NQR_line_MHz": 4.83}}}, "ground_state": {"method": "r²SCAN+rVV10", "program": "dft", "energy_above_hull_meV_per_atom": 244, "magnetic_order": "none"}, "notes_on_the_results": {"notes": ["By Löwdin's projections, N's p orbital along the axis of Vzz holds 0.89 electrons, and the two across it 1.40 each on average. These counts move charge from anions to cations, so they compare only between sites with like neighbours, and to about 0.03 electron. In our tests such counts followed large changes of a gradient, but not always those of about 10%.", "Where the asymmetry is near 1, Vzz's sign and axis say little.", "The remaining notes are on the crystal's structure and ground state.", "Its volume ends 8% smaller than in the measured structure from which it began. The calculation leaves out thermal and zero-point expansion."]}, "run_times": {"this_property": ["r²SCAN+rVV10 single point with electric field gradients (66 atoms, 72 k-points): 29 s on 16 vCPUs (Intel Xeon).", "r²SCAN+rVV10 single point (66 atoms, 72 k-points): 45 s on 16 vCPUs (Intel Xeon).", "Together these used 20 vCPU-minutes."]}}